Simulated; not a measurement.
{"formula": "Ca3Cd2O5", "space_group": "C2/m", "property": "refractive index and optical absorption", "method": {"name": "r²SCAN by independent particles, moved to HSE06's gap, without excitons, local fields, phonons or spin–orbit coupling", "program": "dft", "known_error": "In our tests on 54 crystals with direct gaps over 1.2 eV, it missed the refractive index measured below the gap by 3% on average, while Abbe numbers were about a quarter too high, and absorption near the edge was often only half the measured."}, "notes": ["The onsets share the error of HSE06's gap. In our tests on 31 oxides and halides of Zn, Cd, Ga, In, Ge, Sn or Sb, HSE06's gap was nearly always narrower than the measured one, by 0.55 eV on average.", "The remaining notes are on the crystal's structure and ground state.", "The gap of an oxide of Zn, Cd, In or tetravalent Sn in r²SCAN is often half the real one."], "structure": {"cell": {"a": 10.58, "b": 4.764, "c": 10.652, "beta": 89.95}, "sites": [["Ca", "4i", 0.0492, 0, 0.3515], ["Ca", "4i", 0.1482, 0, 0.0495], ["Ca", "4i", 0.2496, 0, 0.7474], ["Cd", "4i", 0.3497, 0, 0.4487], ["Cd", "4i", 0.4489, 0, 0.1491], ["O", "4i", 0.0505, 0, 0.8493], ["O", "4i", 0.1508, 0, 0.5493], ["O", "4i", 0.248, 0, 0.2492], ["O", "4i", 0.349, 0, 0.9487], ["O", "4i", 0.4513, 0, 0.6497]], "relaxed_in": "r²SCAN", "starting_structure": "a calculated one from the Open Quantum Materials Database"}, "values": {"refractive_index_at_long_wavelengths": 1.98, "electronic_permittivity": 3.94, "refractive_index_at_589_nm": 2.04, "refractive_index_at_589_nm_by_polarisation": {"nearly perpendicular to the bc plane": 2.03, "at 10° from c": 2.04, "along b": 2.04}, "birefringence_at_long_wavelengths": 0.011, "birefringence_at_589_nm": 0.013, "abbe_number": 25, "onset_of_direct_absorption_at_1_per_μm_eV": 3.82, "onset_above_band_gap_eV": 0.72, "onset_of_direct_absorption_at_10_per_μm_eV": 4.33, "direct_absorption_at_589_nm_per_μm": 0, "efficiency_of_an_ideal_solar_cell_0.5_μm_thick_by_direct_absorption_percent": 0.2}, "ground_state": {"method": "r²SCAN", "program": "dft", "energy_above_hull_meV_per_atom": 0, "magnetic_order": "none"}, "notes_on_the_results": {"notes": ["Every transition is moved up by 0.87 eV, which makes the least direct gap 3.43 eV, as in HSE06. The band gap in HSE06 is 3.10 eV, and without phonons nothing is absorbed between the two.", "The transition across r²SCAN's least direct gap, at Γ, is forbidden or nearly so: its Kane energy 2|p|²/m is under 0.01 eV. The first transition at that point whose mean Kane energy is 1 eV or more lies 0.33 eV higher.", "Direct absorption that is under 1 per μm, but can still matter in a thick piece, begins at the least direct gap of 3.43 eV.", "The polarisations' onsets lie close together: their spread, from where one reaches 1 per μm to where all do, is 0.06 eV.", "Up to 10 eV, the mean ε₂, smoothed by 0.1 eV, has a peak of 4.8 at 7.7 eV.", "Sunlight (AM1.5G) offers 1.4 mA/cm² above the band gap of 3.10 eV, of which a film 500 nm thick on a mirror, with no reflection at its front, absorbs 0.1 by direct transitions. With only the radiative loss of a perfect absorber with that gap, a film's efficiency would be 0.2%. With so indirect a gap a real film also absorbs with a phonon's help, as silicon does, and could be far more efficient."]}, "run_times": {"this_property": ["HSE06 single point with band energies (20 atoms, 50 k-points, bands at 4 k-points): 66 s on 16 vCPUs (Intel Xeon).", "r²SCAN single point with independent-particle optics (20 atoms, 72 k-points, 36-point k-mesh for the optics, 189 bands, k·p interpolation between the k-points): 96 s on 4 vCPUs (Intel Xeon).", "r²SCAN single point with independent-particle optics (20 atoms, 72 k-points, 1 k-point for the optics, 62 empty bands): 41 s on 4 vCPUs (Intel Xeon).", "Together these used 27 vCPU-minutes."]}}